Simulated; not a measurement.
{"material": "amorphous Ga₀.₈La₀.₂O₁.₀₉N₀.₂₇ on GaN", "family": "amorphous insulators on GaN and silicon carbide", "design": {"channel": "GaN", "host": "Ga", "guest": "La", "share": 0.2, "nitrogen": 0.2}, "what": "one periodic stack of amorphous Ga₀.₈La₀.₂O₁.₀₉N₀.₂₇ and GaN(0001), with two interfaces", "formula": "Ga164La11H18N137O66", "method": "Quenched from the melt with the learned potential PET-MAD, and partly relaxed in r²SCAN with the channel's inner planes held. The barriers use this stack's line-up, HSE06 edges for the channel, and dielectric-dependent PBE0 edges for the vibrating glass. The channel is two mirrored halves, whose backs are capped with hydrogen and face each other across a gap.", "check_against_measurements": {"summary": "Barriers for holes were compared with 18 photoemission values from three groups, mostly of simple oxides on GaN. A change of insulator within one group's values was 0.63 eV off, against 1.03 eV for predicting no change, but among the metal oxides alone it was hardly better than predicting no change. Barriers for electrons failed the same check (1.6 eV off, no better than no change), and oxynitrides, the interface's own dipole and the other properties are unchecked.", "properties": {"barrier for holes": {"bar": "missed, with an error in a change of 0.63 eV, where 0.5 was allowed and predicting no change gives 1.03", "least_change_taken_as_resolved": "0.65 eV"}}, "failed": {"barrier for electrons": "an error in a change of 1.63 eV, against a bar of 0.50 and 1.60 for predicting no change"}}, "known_limit": "Against 12 measured cases on GaN and SiC, ten of this method's conduction edges were within about 0.8 eV, as often high as low. MgO's was about 3 eV too low, and that of an oxide of Al and Ti 1.5 eV too high. So a change in the barrier for electrons between insulators was no better than predicting none.", "caveats": ["By our own rule, a cell is partly crystallised if its cations' strongest Bragg peak is over half a perfect crystal's. Glassy ones have 0.15 to 0.4 of it, and some lie between.", "The hybrid's gaps of these glasses can miss those of real films by about 2 eV either way. Silica's is 9.9 eV against a measured 8.9 (Afanas'ev and Stesmans, 2000), and MgO's barriers on GaN are 2.3 eV for holes and 0.1 for electrons, against a measured 1.2 and 2.8 (Supardan and colleagues, 2019)."], "against_photoemission": "This very pair wasn't compared. In the check's Ga₂O₃ on GaN, the insulator's conduction edge over the channel's valence edge is 0.38 eV below one group's measured value, and the barrier for holes is within 0.1 eV of one group's measured value. Nitrogen moves the valence edge, and this design may miss by another amount.", "quench_ps": 13.8, "partly_crystallised": false, "strongest_bragg_peak_of_the_cations": 0.208, "barriers_ev": {"electrons": 0.913, "holes": -0.084}, "r2scan_gap_at_one_k_point_ev": 0.651, "largest_force_left_ev_angstrom": 0.078, "structure_from_learned_potential": {"lattice_angstrom": [[9.567, 5.524, 0.0], [-9.567, 5.524, 0.0], [0.0, 0.0, 49.029]], "sites_fractional": [["Ga", 0.0002, 0.4976, 0.5716], ["Ga", 0.1631, 0.8306, 0.5722], ["Ga", 0.9986, 0.0003, 0.5717], ["Ga", 0.1675, 0.3346, 0.5699], ["Ga", 0.3317, 0.6698, 0.5719], ["Ga", 0.3285, 0.1653, 0.5741], ["Ga", 0.4959, 0.497, 0.572], ["Ga", 0.6647, 0.8325, 0.5709], ["Ga", 0.5008, 0.0025, 0.5702], ["Ga", 0.6634, 0.3326, 0.5735], ["Ga", 0.8305, 0.6665, 0.5716], ["Ga", 0.8312, 0.1659, 0.5715], ["N", 0.1634, 0.6648, 0.5589], ["N", 0.3307, 0.9993, 0.5591], ["N", 0.1647, 0.1657, 0.5592], ["N", 0.3337, 0.5028, 0.5585], ["N", 0.4996, 0.8345, 0.5589], ["N", 0.4974, 0.331, 0.5597], ["N", 0.6629, 0.6642, 0.559], ["N", 0.8319, 0.9998, 0.5589], ["N", 0.6677, 0.1703, 0.5588], ["N", 0.8318, 0.4985, 0.5599], ["N", 0.997, 0.8331, 0.5589], ["N", 0.9982, 0.3314, 0.5586], ["Ga", 0.1663, 0.6666, 0.5192], ["Ga", 0.3326, 0.0002, 0.5195], ["Ga", 0.167, 0.1661, 0.5192], ["Ga", 0.3341, 0.5008, 0.519], ["Ga", 0.4998, 0.8333, 0.519], ["Ga", 0.4996, 0.3326, 0.5197], ["Ga", 0.6661, 0.666, 0.5191], ["Ga", 0.8335, 0.0001, 0.519], ["Ga", 0.667, 0.1678, 0.5191], ["Ga", 0.8328, 0.4994, 0.5196], ["Ga", 0.9998, 0.8333, 0.5192], ["Ga", 0.9996, 0.3332, 0.5189], ["N", 0.0, 0.5, 0.5062], ["N", 0.1667, 0.8333, 0.5062], ["N", 0.0, 0.0, 0.5062], ["N", 0.1667, 0.3333, 0.5062], ["N", 0.3333, 0.6667, 0.5062], ["N", 0.3333, 0.1667, 0.5062], ["N", 0.5, 0.5, 0.5062], ["N", 0.6667, 0.8333, 0.5062], ["N", 0.5, 0.0, 0.5062], ["N", 0.6667, 0.3333, 0.5062], ["N", 0.8333, 0.6667, 0.5062], ["N", 0.8333, 0.1667, 0.5062], ["Ga", 0.0, 0.5, 0.4663], ["Ga", 0.1667, 0.8333, 0.4663], ["Ga", 0.0, 0.0, 0.4663], ["Ga", 0.1667, 0.3333, 0.4663], ["Ga", 0.3333, 0.6667, 0.4663], ["Ga", 0.3333, 0.1667, 0.4663], ["Ga", 0.5, 0.5, 0.4663], ["Ga", 0.6667, 0.8333, 0.4663], ["Ga", 0.5, 0.0, 0.4663], ["Ga", 0.6667, 0.3333, 0.4663], ["Ga", 0.8333, 0.6667, 0.4663], ["Ga", 0.8333, 0.1667, 0.4663], ["N", 0.1667, 0.6667, 0.4533], ["N", 0.3333, 1.0, 0.4533], ["N", 0.1667, 0.1667, 0.4533], ["N", 0.3333, 0.5, 0.4533], ["N", 0.5, 0.8333, 0.4533], ["N", 0.5, 0.3333, 0.4533], ["N", 0.6667, 0.6667, 0.4533], ["N", 0.8333, 1.0, 0.4533], ["N", 0.6667, 0.1667, 0.4533], ["N", 0.8333, 0.5, 0.4533], ["N", 0.0, 0.8333, 0.4533], ["N", 1.0, 0.3333, 0.4533], ["Ga", 0.1667, 0.6667, 0.4133], ["Ga", 0.3333, 1.0, 0.4133], ["Ga", 0.1667, 0.1667, 0.4133], ["Ga", 0.3333, 0.5, 0.4133], ["Ga", 0.5, 0.8333, 0.4133], ["Ga", 0.5, 0.3333, 0.4133], ["Ga", 0.6667, 0.6667, 0.4133], ["Ga", 0.8333, 1.0, 0.4133], ["Ga", 0.6667, 0.1667, 0.4133], ["Ga", 0.8333, 0.5, 0.4133], ["Ga", 0.0, 0.8333, 0.4133], ["Ga", 1.0, 0.3333, 0.4133], ["N", 0.0, 0.5, 0.4003], ["N", 0.1667, 0.8333, 0.4003], ["N", 0.0, 0.0, 0.4003], ["N", 0.1667, 0.3333, 0.4003], ["N", 0.3333, 0.6667, 0.4003], ["N", 0.3333, 0.1667, 0.4003], ["N", 0.5, 0.5, 0.4003], ["N", 0.6667, 0.8333, 0.4003], ["N", 0.5, 0.0, 0.4003], ["N", 0.6667, 0.3333, 0.4003], ["N", 0.8333, 0.6667, 0.4003], ["N", 0.8333, 0.1667, 0.4003], ["Ga", 0.0, 0.5, 0.3604], ["Ga", 0.1667, 0.8333, 0.3604], ["Ga", 0.0, 0.0, 0.3604], ["Ga", 0.1667, 0.3333, 0.3604], ["Ga", 0.3333, 0.6667, 0.3604], ["Ga", 0.3333, 0.1667, 0.3604], ["Ga", 0.5, 0.5, 0.3604], ["Ga", 0.6667, 0.8333, 0.3604], ["Ga", 0.5, 0.0, 0.3604], ["Ga", 0.6667, 0.3333, 0.3604], ["Ga", 0.8333, 0.6667, 0.3604], ["Ga", 0.8333, 0.1667, 0.3604], ["N", 0.1667, 0.6667, 0.3473], ["N", 0.3333, 1.0, 0.3473], ["N", 0.1667, 0.1667, 0.3473], ["N", 0.3333, 0.5, 0.3473], ["N", 0.5, 0.8333, 0.3473], ["N", 0.5, 0.3333, 0.3473], ["N", 0.6667, 0.6667, 0.3473], ["N", 0.8333, 1.0, 0.3473], ["N", 0.6667, 0.1667, 0.3473], ["N", 0.8333, 0.5, 0.3473], ["N", 0.0, 0.8333, 0.3473], ["N", 1.0, 0.3333, 0.3473], ["H", 0.3333, 1.0, 0.3265], ["H", 0.1667, 0.1667, 0.3265], ["H", 0.3333, 0.5, 0.3265], ["H", 0.5, 0.8333, 0.3265], ["H", 0.6667, 0.6667, 0.3265], ["H", 0.6667, 0.1667, 0.3265], ["H", 0.8333, 0.5, 0.3265], ["H", 0.0, 0.8333, 0.3265], ["H", 1.0, 0.3333, 0.3265], ["Ga", 0.9985, 0.4989, 0.9993], ["Ga", 0.1649, 0.8325, 0.9987], ["Ga", 0.0013, 0.0031, 0.0069], ["Ga", 0.1687, 0.3356, 0.0027], ["Ga", 0.3324, 0.667, 0.0003], ["Ga", 0.335, 0.1656, 0.0024], ["Ga", 0.4969, 0.4967, 0.9974], ["Ga", 0.6693, 0.837, 0.9997], ["Ga", 0.4988, 0.9978, 0.0006], ["Ga", 0.6655, 0.3336, 0.999], ["Ga", 0.8314, 0.6694, 0.9974], ["Ga", 0.8312, 0.1671, 0.0003], ["N", 0.1631, 0.6657, 0.0125], ["N", 0.331, 0.9952, 0.0136], ["N", 0.1684, 0.1678, 0.0147], ["N", 0.3356, 0.5023, 0.0134], ["N", 0.4999, 0.8332, 0.0133], ["N", 0.5012, 0.3352, 0.0129], ["N", 0.6647, 0.6653, 0.0117], ["N", 0.8353, 0.0043, 0.0138], ["N", 0.6651, 0.166, 0.0129], ["N", 0.8336, 0.5029, 0.0115], ["N", 0.9991, 0.8338, 0.0125], ["N", 0.9977, 0.3337, 0.0132], ["Ga", 0.1663, 0.6663, 0.0527], ["Ga", 0.3331, 0.9986, 0.0532], ["Ga", 0.1682, 0.1679, 0.0546], ["Ga", 0.3352, 0.5014, 0.0531], ["Ga", 0.4998, 0.8333, 0.053], ["Ga", 0.5012, 0.3349, 0.0528], ["Ga", 0.6661, 0.6658, 0.052], ["Ga", 0.8318, 0.0004, 0.054], ["Ga", 0.6661, 0.1668, 0.0529], ["Ga", 0.8334, 0.5004, 0.0521], ["Ga", 0.9998, 0.8311, 0.0533], ["Ga", 0.9993, 0.3338, 0.0532], ["N", 0.0, 0.5, 0.066], ["N", 0.1667, 0.8333, 0.066], ["N", 0.0, 0.0, 0.066], ["N", 0.1667, 0.3333, 0.066], ["N", 0.3333, 0.6667, 0.066], ["N", 0.3333, 0.1667, 0.066], ["N", 0.5, 0.5, 0.066], ["N", 0.6667, 0.8333, 0.066], ["N", 0.5, 0.0, 0.066], ["N", 0.6667, 0.3333, 0.066], ["N", 0.8333, 0.6667, 0.066], ["N", 0.8333, 0.1667, 0.066], ["Ga", 0.0, 0.5, 0.1059], ["Ga", 0.1667, 0.8333, 0.1059], ["Ga", 0.0, 0.0, 0.1059], ["Ga", 0.1667, 0.3333, 0.1059], ["Ga", 0.3333, 0.6667, 0.1059], ["Ga", 0.3333, 0.1667, 0.1059], ["Ga", 0.5, 0.5, 0.1059], ["Ga", 0.6667, 0.8333, 0.1059], ["Ga", 0.5, 0.0, 0.1059], ["Ga", 0.6667, 0.3333, 0.1059], ["Ga", 0.8333, 0.6667, 0.1059], ["Ga", 0.8333, 0.1667, 0.1059], ["N", 0.1667, 0.6667, 0.119], ["N", 0.3333, 1.0, 0.119], ["N", 0.1667, 0.1667, 0.119], ["N", 0.3333, 0.5, 0.119], ["N", 0.5, 0.8333, 0.119], ["N", 0.5, 0.3333, 0.119], ["N", 0.6667, 0.6667, 0.119], ["N", 0.8333, 1.0, 0.119], ["N", 0.6667, 0.1667, 0.119], ["N", 0.8333, 0.5, 0.119], ["N", 0.0, 0.8333, 0.119], ["N", 1.0, 0.3333, 0.119], ["Ga", 0.1667, 0.6667, 0.1589], ["Ga", 0.3333, 1.0, 0.1589], ["Ga", 0.1667, 0.1667, 0.1589], ["Ga", 0.3333, 0.5, 0.1589], ["Ga", 0.5, 0.8333, 0.1589], ["Ga", 0.5, 0.3333, 0.1589], ["Ga", 0.6667, 0.6667, 0.1589], ["Ga", 0.8333, 1.0, 0.1589], ["Ga", 0.6667, 0.1667, 0.1589], ["Ga", 0.8333, 0.5, 0.1589], ["Ga", 0.0, 0.8333, 0.1589], ["Ga", 1.0, 0.3333, 0.1589], ["N", 0.0, 0.5, 0.172], ["N", 0.1667, 0.8333, 0.172], ["N", 0.0, 0.0, 0.172], ["N", 0.1667, 0.3333, 0.172], ["N", 0.3333, 0.6667, 0.172], ["N", 0.3333, 0.1667, 0.172], ["N", 0.5, 0.5, 0.172], ["N", 0.6667, 0.8333, 0.172], ["N", 0.5, 0.0, 0.172], ["N", 0.6667, 0.3333, 0.172], ["N", 0.8333, 0.6667, 0.172], ["N", 0.8333, 0.1667, 0.172], ["Ga", 0.0, 0.5, 0.2119], ["Ga", 0.1667, 0.8333, 0.2119], ["Ga", 0.0, 0.0, 0.2119], ["Ga", 0.1667, 0.3333, 0.2119], ["Ga", 0.3333, 0.6667, 0.2119], ["Ga", 0.3333, 0.1667, 0.2119], ["Ga", 0.5, 0.5, 0.2119], ["Ga", 0.6667, 0.8333, 0.2119], ["Ga", 0.5, 0.0, 0.2119], ["Ga", 0.6667, 0.3333, 0.2119], ["Ga", 0.8333, 0.6667, 0.2119], ["Ga", 0.8333, 0.1667, 0.2119], ["N", 0.1667, 0.6667, 0.2249], ["N", 0.3333, 1.0, 0.2249], ["N", 0.1667, 0.1667, 0.2249], ["N", 0.3333, 0.5, 0.2249], ["N", 0.5, 0.8333, 0.2249], ["N", 0.5, 0.3333, 0.2249], ["N", 0.6667, 0.6667, 0.2249], ["N", 0.8333, 1.0, 0.2249], ["N", 0.6667, 0.1667, 0.2249], ["N", 0.8333, 0.5, 0.2249], ["N", 0.0, 0.8333, 0.2249], ["N", 1.0, 0.3333, 0.2249], ["H", 0.3333, 1.0, 0.2457], ["H", 0.1667, 0.1667, 0.2457], ["H", 0.3333, 0.5, 0.2457], ["H", 0.5, 0.8333, 0.2457], ["H", 0.6667, 0.6667, 0.2457], ["H", 0.6667, 0.1667, 0.2457], ["H", 0.8333, 0.5, 0.2457], ["H", 0.0, 0.8333, 0.2457], ["H", 1.0, 0.3333, 0.2457], ["La", 0.3033, 0.2922, 0.9329], ["O", 0.0659, 0.2816, 0.9164], ["O", 0.0171, 0.6605, 0.8486], ["La", 0.5316, 0.7034, 0.9388], ["O", 0.8261, 0.9838, 0.6621], ["N", 0.8274, 0.6641, 0.6113], ["O", 0.8032, 0.8535, 0.8145], ["Ga", 0.8258, 0.9964, 0.625], ["O", 0.1562, 0.3167, 0.966], ["Ga", 0.1742, 0.6684, 0.946], ["O", 0.5901, 0.2939, 0.7591], ["Ga", 0.5371, 0.0208, 0.8373], ["Ga", 0.6603, 0.1649, 0.9463], ["O", 0.8898, 0.4046, 0.8854], ["O", 0.563, 0.8678, 0.6933], ["N", 0.8299, 0.161, 0.6112], ["Ga", 0.3564, 0.6949, 0.8232], ["O", 0.3769, 0.7737, 0.7552], ["O", 0.6637, 0.1299, 0.663], ["Ga", 0.3997, 0.625, 0.7676], ["N", 0.2406, 0.4235, 0.7641], ["Ga", 0.883, 0.5032, 0.6907], ["Ga", 0.284, 0.9451, 0.7162], ["O", 0.0361, 0.2592, 0.6574], ["O", 0.6817, 0.8315, 0.6092], ["O", 0.0247, 0.5226, 0.7759], ["Ga", 0.1543, 0.4229, 0.6841], ["N", 0.6646, 0.3348, 0.6149], ["Ga", 0.0017, 0.0939, 0.9033], ["Ga", 0.0546, 0.611, 0.8129], ["O", 0.3019, 0.5391, 0.7098], ["O", 0.4587, 0.0977, 0.7029], ["La", 0.8022, 0.4949, 0.9246], ["N", 0.5606, 0.7315, 0.8925], ["O", 0.142, 0.9753, 0.7059], ["O", 0.1879, 0.6456, 0.9098], ["Ga", 0.4056, 0.1982, 0.751], ["Ga", 0.9183, 0.8063, 0.7956], ["Ga", 0.3097, 0.2604, 0.8646], ["Ga", 0.5939, 0.1984, 0.79], ["Ga", 0.279, 0.3769, 0.7287], ["O", 0.7992, 0.9955, 0.7395], ["O", 0.8039, 0.8069, 0.7053], ["N", 0.4236, 0.057, 0.8072], ["La", 0.9798, 0.0733, 0.8352], ["Ga", 0.7944, 0.1106, 0.7654], ["O", 0.0317, 0.4374, 0.8288], ["Ga", 0.4789, 0.1157, 0.8906], ["Ga", 0.6581, 0.6606, 0.6242], ["O", 0.3256, 0.0581, 0.9142], ["Ga", 0.4982, 0.9882, 0.6787], ["N", 0.4894, 0.4952, 0.612], ["N", 0.72, 0.1795, 0.8445], ["O", 0.3536, 0.9409, 0.6545], ["N", 0.4316, 0.5885, 0.8036], ["La", 0.7689, 0.4908, 0.8514], ["Ga", 0.314, 0.381, 0.7993], ["Ga", 0.3345, 0.0015, 0.6207], ["Ga", 0.9951, 0.8292, 0.6238], ["O", 0.1219, 0.0978, 0.8752], ["O", 0.6679, 0.511, 0.8928], ["O", 0.896, 0.2745, 0.744], ["O", 0.1708, 0.3546, 0.6077], ["La", 0.8229, 0.5097, 0.7583], ["N", 0.1611, 0.8358, 0.6107], ["Ga", 0.3727, 0.906, 0.7797], ["N", 0.5383, 0.8431, 0.8322], ["Ga", 0.5329, 0.558, 0.8796], ["O", 0.3215, 0.1482, 0.9656], ["O", 0.9851, 0.4729, 0.6107], ["La", 0.1688, 0.812, 0.8798], ["Ga", 0.6674, 0.1656, 0.6261], ["O", 0.476, 0.4836, 0.9598], ["Ga", 0.7363, 0.8071, 0.7408], ["O", 0.903, 0.6364, 0.8012], ["O", 0.7063, 0.3892, 0.7031], ["Ga", 0.4857, 0.3261, 0.6267], ["Ga", 0.9982, 0.8312, 0.9404], ["Ga", 0.8591, 0.2891, 0.8196], ["O", 0.3224, 0.9997, 0.7522], ["O", 0.6853, 0.8691, 0.9639], ["O", 0.832, 0.1879, 0.9617], ["O", 0.0245, 0.8735, 0.6603], ["O", 0.2861, 0.661, 0.8579], ["O", 0.9863, 0.4137, 0.6928], ["Ga", 0.2748, 0.1062, 0.8093], ["Ga", 0.8349, 0.5022, 0.6243], ["O", 0.9783, 0.7285, 0.9097], ["Ga", 0.3279, 0.0025, 0.949], ["O", 0.6175, 0.662, 0.6594], ["O", 0.7545, 0.3557, 0.8014], ["O", 0.931, 0.2065, 0.7937], ["O", 0.0173, 0.4916, 0.9591], ["Ga", 0.4771, 0.8077, 0.8724], ["O", 0.5085, 0.023, 0.608], ["N", 0.4305, 0.9512, 0.8702], ["O", 0.306, 0.8064, 0.7004], ["O", 0.6196, 0.0539, 0.7772], ["O", 0.3191, 0.23, 0.779], ["O", 0.2542, 0.5294, 0.6549], ["O", 0.3261, 0.6662, 0.6092], ["O", 0.8476, 0.687, 0.96], ["O", 0.0218, 0.0055, 0.933], ["O", 0.2455, 0.7488, 0.8038], ["Ga", 0.0037, 0.3162, 0.6243], ["O", 0.4321, 0.2903, 0.6638], ["O", 0.6732, 0.3271, 0.9616], ["O", 0.9553, 0.6573, 0.7128], ["N", 0.6525, 0.1856, 0.9093], ["O", 0.9298, 0.5723, 0.656], ["O", 0.8291, 0.744, 0.7616], ["O", 0.6226, 0.5902, 0.844], ["O", 0.4557, 0.2245, 0.8645], ["Ga", 0.9726, 0.8147, 0.697], ["La", 0.1903, 0.7019, 0.6483], ["Ga", 0.6923, 0.8195, 0.6783], ["Ga", 0.0099, 0.3176, 0.9493], ["Ga", 0.7794, 0.2037, 0.8819], ["Ga", 0.4135, 0.7352, 0.7175], ["O", 0.5407, 0.686, 0.7394], ["N", 0.163, 0.8306, 0.9588], ["Ga", 0.048, 0.3756, 0.7681], ["Ga", 0.3321, 0.5135, 0.623], ["O", 0.084, 0.9627, 0.807], ["N", 0.3457, 0.4122, 0.8874], ["La", 0.1292, 0.4583, 0.8788], ["La", 0.8592, 0.1679, 0.6978], ["O", 0.1375, 0.2645, 0.7035], ["O", 0.9821, 0.9878, 0.6108], ["O", 0.3265, 0.6744, 0.9627], ["O", 0.4969, 0.0152, 0.9619], ["N", 0.2412, 0.2455, 0.8276], ["Ga", 0.5225, 0.2894, 0.6952], ["N", 0.328, 0.1639, 0.6131], ["Ga", 0.6173, 0.7284, 0.824], ["O", 0.3952, 0.2991, 0.7215], ["O", 0.8803, 0.1051, 0.8787], ["La", 0.1709, 0.1298, 0.6659]]}, "structure_after_r2scan": {"lattice_angstrom": [[9.567, 5.524, 0.0], [-9.567, 5.524, 0.0], [0.0, 0.0, 49.029]], "sites_fractional": [["Ga", 0.0013, 0.497, 0.572], ["Ga", 0.1638, 0.8301, 0.5726], ["Ga", 0.9992, 0.9999, 0.572], ["Ga", 0.1686, 0.3346, 0.5701], ["Ga", 0.3327, 0.6696, 0.5721], ["Ga", 0.3296, 0.1649, 0.5744], ["Ga", 0.4968, 0.4967, 0.5723], ["Ga", 0.6656, 0.8324, 0.5713], ["Ga", 0.5018, 0.0022, 0.5705], ["Ga", 0.6645, 0.3324, 0.574], ["Ga", 0.8317, 0.6667, 0.572], ["Ga", 0.8323, 0.1656, 0.5718], ["N", 0.1641, 0.6642, 0.559], ["N", 0.3316, 0.9989, 0.5592], ["N", 0.1655, 0.1655, 0.5593], ["N", 0.3347, 0.5026, 0.5585], ["N", 0.5007, 0.8346, 0.559], ["N", 0.4987, 0.331, 0.5598], ["N", 0.6639, 0.6643, 0.559], ["N", 0.8327, 0.9996, 0.5589], ["N", 0.6688, 0.1704, 0.5589], ["N", 0.833, 0.4984, 0.56], ["N", 0.9981, 0.8331, 0.5589], ["N", 0.9991, 0.3312, 0.5586], ["Ga", 0.1663, 0.6666, 0.5193], ["Ga", 0.3327, 0.0002, 0.5196], ["Ga", 0.167, 0.1661, 0.5194], ["Ga", 0.3342, 0.5009, 0.5191], ["Ga", 0.5, 0.8334, 0.5191], ["Ga", 0.4998, 0.3326, 0.5199], ["Ga", 0.6662, 0.666, 0.5193], ["Ga", 0.8335, 0.0001, 0.5192], ["Ga", 0.6672, 0.1679, 0.5192], ["Ga", 0.833, 0.4994, 0.5198], ["Ga", 0.9999, 0.8333, 0.5193], ["Ga", 0.9997, 0.3332, 0.519], ["N", 0.0, 0.5, 0.5062], ["N", 0.1667, 0.8333, 0.5062], ["N", 0.0, 0.0, 0.5062], ["N", 0.1667, 0.3333, 0.5062], ["N", 0.3333, 0.6667, 0.5062], ["N", 0.3333, 0.1667, 0.5062], ["N", 0.5, 0.5, 0.5062], ["N", 0.6667, 0.8333, 0.5062], ["N", 0.5, 0.0, 0.5062], ["N", 0.6667, 0.3333, 0.5062], ["N", 0.8333, 0.6667, 0.5062], ["N", 0.8333, 0.1667, 0.5062], ["Ga", 0.0, 0.5, 0.4663], ["Ga", 0.1667, 0.8333, 0.4663], ["Ga", 0.0, 0.0, 0.4663], ["Ga", 0.1667, 0.3333, 0.4663], ["Ga", 0.3333, 0.6667, 0.4663], ["Ga", 0.3333, 0.1667, 0.4663], ["Ga", 0.5, 0.5, 0.4663], ["Ga", 0.6667, 0.8333, 0.4663], ["Ga", 0.5, 0.0, 0.4663], ["Ga", 0.6667, 0.3333, 0.4663], ["Ga", 0.8333, 0.6667, 0.4663], ["Ga", 0.8333, 0.1667, 0.4663], ["N", 0.1667, 0.6667, 0.4533], ["N", 0.3333, 1.0, 0.4533], ["N", 0.1667, 0.1667, 0.4533], ["N", 0.3333, 0.5, 0.4533], ["N", 0.5, 0.8333, 0.4533], ["N", 0.5, 0.3333, 0.4533], ["N", 0.6667, 0.6667, 0.4533], ["N", 0.8333, 1.0, 0.4533], ["N", 0.6667, 0.1667, 0.4533], ["N", 0.8333, 0.5, 0.4533], ["N", 0.0, 0.8333, 0.4533], ["N", 1.0, 0.3333, 0.4533], ["Ga", 0.1667, 0.6667, 0.4133], ["Ga", 0.3333, 1.0, 0.4133], ["Ga", 0.1667, 0.1667, 0.4133], ["Ga", 0.3333, 0.5, 0.4133], ["Ga", 0.5, 0.8333, 0.4133], ["Ga", 0.5, 0.3333, 0.4133], ["Ga", 0.6667, 0.6667, 0.4133], ["Ga", 0.8333, 1.0, 0.4133], ["Ga", 0.6667, 0.1667, 0.4133], ["Ga", 0.8333, 0.5, 0.4133], ["Ga", 0.0, 0.8333, 0.4133], ["Ga", 1.0, 0.3333, 0.4133], ["N", 0.0, 0.5, 0.4003], ["N", 0.1667, 0.8333, 0.4003], ["N", 0.0, 0.0, 0.4003], ["N", 0.1667, 0.3333, 0.4003], ["N", 0.3333, 0.6667, 0.4003], ["N", 0.3333, 0.1667, 0.4003], ["N", 0.5, 0.5, 0.4003], ["N", 0.6667, 0.8333, 0.4003], ["N", 0.5, 0.0, 0.4003], ["N", 0.6667, 0.3333, 0.4003], ["N", 0.8333, 0.6667, 0.4003], ["N", 0.8333, 0.1667, 0.4003], ["Ga", 0.0, 0.5, 0.3604], ["Ga", 0.1667, 0.8333, 0.3604], ["Ga", 0.0, 0.0, 0.3604], ["Ga", 0.1667, 0.3333, 0.3604], ["Ga", 0.3333, 0.6667, 0.3604], ["Ga", 0.3333, 0.1667, 0.3604], ["Ga", 0.5, 0.5, 0.3604], ["Ga", 0.6667, 0.8333, 0.3604], ["Ga", 0.5, 0.0, 0.3604], ["Ga", 0.6667, 0.3333, 0.3604], ["Ga", 0.8333, 0.6667, 0.3604], ["Ga", 0.8333, 0.1667, 0.3604], ["N", 0.1667, 0.6667, 0.3473], ["N", 0.3333, 1.0, 0.3473], ["N", 0.1667, 0.1667, 0.3473], ["N", 0.3333, 0.5, 0.3473], ["N", 0.5, 0.8333, 0.3473], ["N", 0.5, 0.3333, 0.3473], ["N", 0.6667, 0.6667, 0.3473], ["N", 0.8333, 1.0, 0.3473], ["N", 0.6667, 0.1667, 0.3473], ["N", 0.8333, 0.5, 0.3473], ["N", 0.0, 0.8333, 0.3473], ["N", 1.0, 0.3333, 0.3473], ["H", 0.3333, 1.0, 0.3265], ["H", 0.1667, 0.1667, 0.3265], ["H", 0.3333, 0.5, 0.3265], ["H", 0.5, 0.8333, 0.3265], ["H", 0.6667, 0.6667, 0.3265], ["H", 0.6667, 0.1667, 0.3265], ["H", 0.8333, 0.5, 0.3265], ["H", 0.0, 0.8333, 0.3265], ["H", 1.0, 0.3333, 0.3265], ["Ga", 0.0, 0.4991, 0.999], ["Ga", 0.1666, 0.8325, 0.9987], ["Ga", 0.0027, 0.0038, 0.0058], ["Ga", 0.1703, 0.3362, 0.0028], ["Ga", 0.3338, 0.6675, 0.0005], ["Ga", 0.3361, 0.1657, 0.0022], ["Ga", 0.4982, 0.497, 0.9973], ["Ga", 0.6693, 0.8364, 0.9993], ["Ga", 0.5005, 0.9984, 0.0005], ["Ga", 0.6671, 0.3339, 0.9988], ["Ga", 0.8329, 0.6691, 0.9972], ["Ga", 0.833, 0.1677, 0.0002], ["N", 0.1641, 0.6655, 0.0128], ["N", 0.3327, 0.9957, 0.0137], ["N", 0.1696, 0.1679, 0.0147], ["N", 0.3372, 0.5028, 0.0136], ["N", 0.5011, 0.8339, 0.0135], ["N", 0.5025, 0.335, 0.013], ["N", 0.6664, 0.6656, 0.0117], ["N", 0.8364, 0.0042, 0.0136], ["N", 0.667, 0.1665, 0.0131], ["N", 0.8353, 0.5029, 0.0116], ["N", 0.0006, 0.8347, 0.0125], ["N", 0.9992, 0.3343, 0.0134], ["Ga", 0.1662, 0.6662, 0.0525], ["Ga", 0.3332, 0.9987, 0.053], ["Ga", 0.168, 0.1677, 0.0542], ["Ga", 0.3354, 0.5015, 0.0529], ["Ga", 0.5, 0.8335, 0.0528], ["Ga", 0.5014, 0.335, 0.0525], ["Ga", 0.6662, 0.6658, 0.0517], ["Ga", 0.8321, 0.0004, 0.0536], ["Ga", 0.6662, 0.1669, 0.0527], ["Ga", 0.8336, 0.5005, 0.0519], ["Ga", 0.9999, 0.8315, 0.053], ["Ga", 0.9994, 0.3339, 0.053], ["N", 0.0, 0.5, 0.066], ["N", 0.1667, 0.8333, 0.066], ["N", 0.0, 0.0, 0.066], ["N", 0.1667, 0.3333, 0.066], ["N", 0.3333, 0.6667, 0.066], ["N", 0.3333, 0.1667, 0.066], ["N", 0.5, 0.5, 0.066], ["N", 0.6667, 0.8333, 0.066], ["N", 0.5, 0.0, 0.066], ["N", 0.6667, 0.3333, 0.066], ["N", 0.8333, 0.6667, 0.066], ["N", 0.8333, 0.1667, 0.066], ["Ga", 0.0, 0.5, 0.1059], ["Ga", 0.1667, 0.8333, 0.1059], ["Ga", 0.0, 0.0, 0.1059], ["Ga", 0.1667, 0.3333, 0.1059], ["Ga", 0.3333, 0.6667, 0.1059], ["Ga", 0.3333, 0.1667, 0.1059], ["Ga", 0.5, 0.5, 0.1059], ["Ga", 0.6667, 0.8333, 0.1059], ["Ga", 0.5, 0.0, 0.1059], ["Ga", 0.6667, 0.3333, 0.1059], ["Ga", 0.8333, 0.6667, 0.1059], ["Ga", 0.8333, 0.1667, 0.1059], ["N", 0.1667, 0.6667, 0.119], ["N", 0.3333, 1.0, 0.119], ["N", 0.1667, 0.1667, 0.119], ["N", 0.3333, 0.5, 0.119], ["N", 0.5, 0.8333, 0.119], ["N", 0.5, 0.3333, 0.119], ["N", 0.6667, 0.6667, 0.119], ["N", 0.8333, 1.0, 0.119], ["N", 0.6667, 0.1667, 0.119], ["N", 0.8333, 0.5, 0.119], ["N", 0.0, 0.8333, 0.119], ["N", 1.0, 0.3333, 0.119], ["Ga", 0.1667, 0.6667, 0.1589], ["Ga", 0.3333, 1.0, 0.1589], ["Ga", 0.1667, 0.1667, 0.1589], ["Ga", 0.3333, 0.5, 0.1589], ["Ga", 0.5, 0.8333, 0.1589], ["Ga", 0.5, 0.3333, 0.1589], ["Ga", 0.6667, 0.6667, 0.1589], ["Ga", 0.8333, 1.0, 0.1589], ["Ga", 0.6667, 0.1667, 0.1589], ["Ga", 0.8333, 0.5, 0.1589], ["Ga", 0.0, 0.8333, 0.1589], ["Ga", 1.0, 0.3333, 0.1589], ["N", 0.0, 0.5, 0.172], ["N", 0.1667, 0.8333, 0.172], ["N", 0.0, 0.0, 0.172], ["N", 0.1667, 0.3333, 0.172], ["N", 0.3333, 0.6667, 0.172], ["N", 0.3333, 0.1667, 0.172], ["N", 0.5, 0.5, 0.172], ["N", 0.6667, 0.8333, 0.172], ["N", 0.5, 0.0, 0.172], ["N", 0.6667, 0.3333, 0.172], ["N", 0.8333, 0.6667, 0.172], ["N", 0.8333, 0.1667, 0.172], ["Ga", 0.0, 0.5, 0.2119], ["Ga", 0.1667, 0.8333, 0.2119], ["Ga", 0.0, 0.0, 0.2119], ["Ga", 0.1667, 0.3333, 0.2119], ["Ga", 0.3333, 0.6667, 0.2119], ["Ga", 0.3333, 0.1667, 0.2119], ["Ga", 0.5, 0.5, 0.2119], ["Ga", 0.6667, 0.8333, 0.2119], ["Ga", 0.5, 0.0, 0.2119], ["Ga", 0.6667, 0.3333, 0.2119], ["Ga", 0.8333, 0.6667, 0.2119], ["Ga", 0.8333, 0.1667, 0.2119], ["N", 0.1667, 0.6667, 0.2249], ["N", 0.3333, 1.0, 0.2249], ["N", 0.1667, 0.1667, 0.2249], ["N", 0.3333, 0.5, 0.2249], ["N", 0.5, 0.8333, 0.2249], ["N", 0.5, 0.3333, 0.2249], ["N", 0.6667, 0.6667, 0.2249], ["N", 0.8333, 1.0, 0.2249], ["N", 0.6667, 0.1667, 0.2249], ["N", 0.8333, 0.5, 0.2249], ["N", 0.0, 0.8333, 0.2249], ["N", 1.0, 0.3333, 0.2249], ["H", 0.3333, 1.0, 0.2457], ["H", 0.1667, 0.1667, 0.2457], ["H", 0.3333, 0.5, 0.2457], ["H", 0.5, 0.8333, 0.2457], ["H", 0.6667, 0.6667, 0.2457], ["H", 0.6667, 0.1667, 0.2457], ["H", 0.8333, 0.5, 0.2457], ["H", 0.0, 0.8333, 0.2457], ["H", 1.0, 0.3333, 0.2457], ["La", 0.3058, 0.2919, 0.9325], ["O", 0.0702, 0.2804, 0.9166], ["O", 0.0244, 0.6632, 0.8486], ["La", 0.5297, 0.7002, 0.9377], ["O", 0.8269, 0.9838, 0.6624], ["N", 0.8292, 0.6641, 0.6115], ["O", 0.8124, 0.8534, 0.8146], ["Ga", 0.8275, 0.9959, 0.6254], ["O", 0.1581, 0.3171, 0.9663], ["Ga", 0.1775, 0.6689, 0.9458], ["O", 0.5998, 0.2894, 0.758], ["Ga", 0.5452, 0.0218, 0.8374], ["Ga", 0.6638, 0.1648, 0.9462], ["O", 0.899, 0.4051, 0.8861], ["O", 0.5659, 0.868, 0.6935], ["N", 0.8319, 0.1603, 0.6115], ["Ga", 0.3645, 0.6959, 0.823], ["O", 0.3798, 0.7725, 0.7555], ["O", 0.6645, 0.1294, 0.6631], ["Ga", 0.4051, 0.6249, 0.7679], ["N", 0.2484, 0.4238, 0.7642], ["Ga", 0.8884, 0.5041, 0.6906], ["Ga", 0.2865, 0.9433, 0.7169], ["O", 0.0417, 0.2597, 0.6576], ["O", 0.6825, 0.8311, 0.6094], ["O", 0.032, 0.5215, 0.7762], ["Ga", 0.1604, 0.4229, 0.6844], ["N", 0.6671, 0.3348, 0.6152], ["Ga", 0.0042, 0.0915, 0.9036], ["Ga", 0.0611, 0.611, 0.8131], ["O", 0.3077, 0.5394, 0.71], ["O", 0.4605, 0.0964, 0.7031], ["La", 0.8083, 0.4922, 0.924], ["N", 0.5695, 0.7289, 0.8923], ["O", 0.1444, 0.9736, 0.7064], ["O", 0.2007, 0.6446, 0.9102], ["Ga", 0.4143, 0.199, 0.7511], ["Ga", 0.9278, 0.8084, 0.7952], ["Ga", 0.3134, 0.259, 0.8648], ["Ga", 0.6012, 0.1956, 0.7895], ["Ga", 0.2862, 0.3782, 0.729], ["O", 0.8066, 0.9959, 0.739], ["O", 0.8059, 0.8039, 0.7051], ["N", 0.4314, 0.0556, 0.8073], ["La", 0.9852, 0.0713, 0.8357], ["Ga", 0.8057, 0.1123, 0.7651], ["O", 0.0343, 0.4381, 0.8295], ["Ga", 0.484, 0.1139, 0.8905], ["Ga", 0.6596, 0.6601, 0.6243], ["O", 0.3294, 0.0551, 0.914], ["Ga", 0.4998, 0.9871, 0.6789], ["N", 0.4912, 0.4947, 0.6121], ["N", 0.7269, 0.1815, 0.8446], ["O", 0.3542, 0.9418, 0.655], ["N", 0.4384, 0.588, 0.8038], ["La", 0.7788, 0.4918, 0.8503], ["Ga", 0.3207, 0.3805, 0.7994], ["Ga", 0.3357, 0.0001, 0.621], ["Ga", 0.9968, 0.8296, 0.6242], ["O", 0.1266, 0.0974, 0.876], ["O", 0.6752, 0.5078, 0.8923], ["O", 0.9056, 0.2756, 0.7434], ["O", 0.1729, 0.3562, 0.6077], ["La", 0.8302, 0.5092, 0.7589], ["N", 0.162, 0.8351, 0.6111], ["Ga", 0.3727, 0.9032, 0.7803], ["N", 0.5469, 0.843, 0.8322], ["Ga", 0.5412, 0.5557, 0.8791], ["O", 0.3204, 0.146, 0.9657], ["O", 0.9862, 0.4712, 0.6109], ["La", 0.1795, 0.8103, 0.8795], ["Ga", 0.6694, 0.1651, 0.6263], ["O", 0.4772, 0.4822, 0.9601], ["Ga", 0.7421, 0.8069, 0.7408], ["O", 0.9101, 0.6371, 0.8012], ["O", 0.7123, 0.3858, 0.7024], ["Ga", 0.4876, 0.3255, 0.6269], ["Ga", 0.0027, 0.8296, 0.9402], ["Ga", 0.8648, 0.2879, 0.8194], ["O", 0.3256, 0.9991, 0.7527], ["O", 0.6816, 0.8666, 0.9636], ["O", 0.8356, 0.1892, 0.9619], ["O", 0.0271, 0.8754, 0.6605], ["O", 0.2942, 0.6611, 0.8578], ["O", 0.9935, 0.417, 0.6924], ["Ga", 0.2838, 0.1076, 0.8097], ["Ga", 0.8377, 0.5028, 0.6244], ["O", 0.9892, 0.7268, 0.9102], ["Ga", 0.3298, 0.0019, 0.9488], ["O", 0.6205, 0.6617, 0.6595], ["O", 0.7598, 0.3553, 0.8013], ["O", 0.9419, 0.2099, 0.7934], ["O", 0.0208, 0.4919, 0.9595], ["Ga", 0.4886, 0.8072, 0.8719], ["O", 0.5103, 0.0226, 0.6082], ["N", 0.4417, 0.9503, 0.8707], ["O", 0.3087, 0.8056, 0.7007], ["O", 0.6336, 0.0547, 0.7778], ["O", 0.3377, 0.2365, 0.78], ["O", 0.2597, 0.5318, 0.6552], ["O", 0.3293, 0.6667, 0.6093], ["O", 0.8531, 0.6854, 0.9602], ["O", 0.0212, 0.0029, 0.9338], ["O", 0.2506, 0.749, 0.8044], ["Ga", 0.0059, 0.3147, 0.6248], ["O", 0.4372, 0.2907, 0.664], ["O", 0.6775, 0.3272, 0.9618], ["O", 0.9605, 0.6573, 0.7128], ["N", 0.6581, 0.187, 0.9094], ["O", 0.9332, 0.5751, 0.656], ["O", 0.8358, 0.7445, 0.7615], ["O", 0.6299, 0.5888, 0.8435], ["O", 0.4563, 0.2191, 0.8644], ["Ga", 0.975, 0.8136, 0.6971], ["La", 0.193, 0.7011, 0.6492], ["Ga", 0.6942, 0.819, 0.6786], ["Ga", 0.0133, 0.3181, 0.949], ["Ga", 0.7854, 0.205, 0.8818], ["Ga", 0.4173, 0.7354, 0.718], ["O", 0.5466, 0.6886, 0.7397], ["N", 0.1666, 0.8299, 0.9592], ["Ga", 0.0565, 0.3756, 0.768], ["Ga", 0.3347, 0.514, 0.6232], ["O", 0.0935, 0.964, 0.8068], ["N", 0.3531, 0.4117, 0.8878], ["La", 0.1372, 0.4571, 0.8784], ["La", 0.8621, 0.1693, 0.6983], ["O", 0.1442, 0.265, 0.7038], ["O", 0.9819, 0.9861, 0.6107], ["O", 0.3284, 0.6747, 0.9633], ["O", 0.4993, 0.0183, 0.9623], ["N", 0.2456, 0.2451, 0.8279], ["Ga", 0.5278, 0.2889, 0.6955], ["N", 0.3308, 0.1632, 0.6133], ["Ga", 0.6257, 0.7283, 0.8237], ["O", 0.4022, 0.3001, 0.7216], ["O", 0.8857, 0.1058, 0.879], ["La", 0.1787, 0.1298, 0.6677]]}, "definitions": "The barrier for holes is the channel's valence edge less the insulator's, and that for electrons is the insulator's conduction edge less the channel's. By our own rule, the glass's valence edge passes over one filled level for every 20 anions, which in oxides usually puts it 0.2 to 0.7 eV under the highest, and with nitrogen can put it further. Its conduction edge passes over up to as many empty levels that are spread over fewer than ten atoms.", "run_times": ["r²SCAN and HSE06 on the channel's crystal (4 atoms): 11 s on 16 vCPUs (Intel Xeon).", "melt, quench and vibrations of the glass with PET-MAD, 6 runs (118 atoms): 1,920 to 2,271 s each on 4 vCPUs (AMD EPYC).", "r²SCAN relaxation of the glass in the DFT code, 6 runs (118 atoms): 245 to 579 s each on 16 vCPUs (AMD EPYC, Intel Xeon).", "levels of the glass in the DFT code, once with HSE06 and twice with dielectric-dependent PBE0, 6 runs (118 atoms): 449 to 934 s each on 16 vCPUs (AMD EPYC, Intel Xeon).", "melt and quench of the insulator on the channel with PET-MAD, 10 runs (306 atoms): 1,355 to 2,861 s each on 16 vCPUs (AMD EPYC).", "r²SCAN relaxation of the stack in the DFT code, 10 runs (396 atoms): 473 to 1,225 s each on 16 vCPUs (AMD EPYC, Intel Xeon)."]}